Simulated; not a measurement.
{"formula": "Ta4FeSi", "space_group": "P4/mcc", "property": "orbital make-up of the electronic states", "method": {"name": "r²SCAN, with Löwdin's projections of the states", "program": "our DFT code", "known_error": "In our tests on 61 crystals, our DFT code and VASP agreed within 0.05 eV on a centre and 1 point on a share nine times in ten, but another choice of orbitals often changes a share by 10 to 60% of itself, and typically moves a centre by 0.1 eV, or by 0.3 for an early metal's d and 0.7 for a metal's p."}, "notes": ["Our DFT code projects the states on free atoms' orbitals, made orthogonal by Löwdin's method, and our own script averages over energy, so counts and shares are approximate.", "A shell's centre is the mean energy of the middle 80% of its filled states, over all its element's atoms, and its marks are the means around their 10% and 90% points. Its count includes its share of the bonds, so a formally empty shell has one too.", "Energies are from the Fermi level, and states are counted down to −12 eV, or −17 for Ta 5d and Si 3p. A shell may have gaps between its marks, so its centre is a mean and needn't be a level. Weight in a distant band can pull a mark far out, and the centre too.", "Densities of states are of both spins, and are converged to about 5%, except beside narrow peaks and in dips. Those at the Fermi level are averaged over about 0.1 eV, so beside a steep edge they take in its tail.", "The rest of the states lies in shells that aren't named, such as most elements' outer s, or in no orbital, as between the atoms. Most metals' empty p shells aren't projected on, so their neighbours' counts and shares take in part of that weight.", "These states are calculated without spin–orbit coupling, which would split Ta 5d.", "The remaining notes are on the crystal's structure and ground state.", "r²SCAN puts the magnetic metals Cr, Fe and Co too low in energy beside many of their compounds, so one that has been made can seem unstable, most of all where that element is among its competing phases.", "r²SCAN can give a metal moments that are too large, or that the real one lacks, and can choose the wrong order."], "structure": {"cell": {"a": 6.223, "c": 4.95}, "sites": [["Ta", "8m", 0.154, 0.333, 0], ["Fe", "2a", 0, 0, 0.25], ["Si", "2c", 0.5, 0.5, 0.25]], "relaxed_in": "r²SCAN", "starting_structure": "a calculated one, made by putting other elements into a structure from the Materials Project or the Crystallography Open Database and relaxing it with the learned potential PET-OMat"}, "values": {"filled_shells": {"Ta 5d": {"electrons_per_atom": 4.0, "centre_eV": -2.27, "lower_mark_eV": -4.8, "upper_mark_eV": -0.5}, "Fe 3d": {"electrons_per_atom": 6.7, "centre_eV": -2.5, "lower_mark_eV": -4.0, "upper_mark_eV": -0.8}, "Si 3p": {"electrons_per_atom": 3.0, "centre_eV": -4.27, "lower_mark_eV": -8.1, "upper_mark_eV": -1.6}}, "states_at_the_fermi_level_per_eV_per_atom": 0.69, "mean_states_per_eV_per_atom_in_ranges_from_the_fermi_level": {"−1.5 to 0 eV": 0.9, "−0.3 to 0 eV": 0.67, "0 to 0.3 eV": 0.66, "0 to 1.5 eV": 0.68}, "shares_at_the_fermi_level_percent": {"Ta 5d": 74, "Fe 3d": 15, "Si 3p": 1, "the rest": 10}, "states_at_the_fermi_level_per_eV_per_atom_of_its_element": {"Ta 5d": 0.77, "Fe 3d": 0.61, "Si 3p": 0.05}}, "ground_state": {"method": "r²SCAN", "program": "our DFT code", "energy_above_hull_meV_per_atom": 43, "magnetic_order": "antiferromagnetic"}, "notes_on_the_results": {"notes": ["Within 1.5 eV of the Fermi level the density of states, per eV and atom and averaged over about 0.1 eV, is highest (1.10) at −0.85 eV. Within 1.5 eV of the Fermi level it is lowest (0.47) at +0.25 eV."]}, "run_times": {"this_property": ["Our DFT code, r²SCAN single point with density of states (24 atoms, 112 k-points, 832-point k-mesh for the density of states, spin-polarised): 1.8 min on 16 vCPUs (AMD EPYC)."]}}